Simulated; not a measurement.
{"formula": "AgSn2(PO4)3", "space_group": "R-3", "property": "refractive index and optical absorption", "method": {"name": "r²SCAN by independent particles, moved to HSE06's gap, without excitons, local fields, phonons or spin–orbit coupling", "program": "dft", "known_error": "In our tests on 54 crystals with direct gaps over 1.2 eV, it missed the refractive index measured below the gap by 3% on average, while Abbe numbers were about a quarter too high, and absorption near the edge was often only half the measured."}, "notes": ["The remaining notes are on the crystal's structure and ground state.", "r²SCAN puts Cu's and Ag's filled d levels too high, so such a compound's gap is typically 0.8 to 1.5 eV too narrow, and can close."], "caution": "Some of these results are doubtful; see the notes after them.", "structure": {"cell": {"a": 8.503, "c": 22.761}, "sites": [["Ag", "3a", 0, 0, 0], ["Ag", "3b", 0, 0, 0.5], ["Sn", "6c", 0, 0, 0.1458], ["Sn", "6c", 0, 0, 0.351], ["P", "18f", 0.0011, 0.2921, 0.7499], ["O", "18f", 0.0061, 0.803, 0.1927], ["O", "18f", 0.0239, 0.1946, 0.0881], ["O", "18f", 0.0628, 0.2225, 0.6977], ["O", "18f", 0.068, 0.2109, 0.4077]], "relaxed_in": "r²SCAN", "starting_structure": "a guess, made by putting other elements into another crystal's structure, and relaxing or resizing it with learned potentials"}, "values": {"refractive_index_at_long_wavelengths": 1.66, "electronic_permittivity": 2.74, "refractive_index_at_589_nm": 1.67, "refractive_index_at_589_nm_by_polarisation": {"across c": 1.66, "along c": 1.68}, "birefringence_at_long_wavelengths": 0.017, "birefringence_at_589_nm": 0.017, "abbe_number": 65, "onset_of_direct_absorption_at_1_per_μm_eV": 5.66, "onset_above_band_gap_eV": 1.12, "onset_of_direct_absorption_at_10_per_μm_eV": 7.22, "direct_absorption_at_589_nm_per_μm": 0, "efficiency_of_an_ideal_solar_cell_0.5_μm_thick_by_direct_absorption_percent": 0.0}, "ground_state": {"method": "r²SCAN", "program": "dft", "energy_above_hull_meV_per_atom": 0, "magnetic_order": "none"}, "notes_on_the_results": {"notes": ["Every transition is moved up by 1.39 eV, which makes the least direct gap 4.54 eV, as in HSE06. That is also its band gap.", "The transition across r²SCAN's least direct gap, at Γ, is forbidden or nearly so: its Kane energy 2|p|²/m is under 0.01 eV. The first transition at that point whose mean Kane energy is 1 eV or more lies 2.64 eV higher.", "Direct absorption that is under 1 per μm, but can still matter in a thick piece, begins at the least direct gap of 4.54 eV.", "Some polarisation reaches 1 per μm at 5.66 eV, and at 5.99 eV all of them do, a spread of 0.34 eV. By axis, it is first reached at 5.66 eV across c and 5.99 eV along c.", "Up to 12 eV, the mean ε₂, smoothed by 0.1 eV, has a peak of 1.7 at 8.1 eV.", "Spin–orbit coupling, which is left out, narrows the least direct gap by 0.09 eV, and may move the onsets by as much.", "The onsets share the error of HSE06's gap. In our tests on crystals other than halides to which it gave 4 to 6 eV, HSE06 missed 14 measured band gaps by 0.4 eV on average, nearly always too narrow, and 28 edges of absorption by as much, either way."]}, "run_times": {"this_property": ["HSE06 single point with band energies (36 atoms, 16 k-points, bands at 2 k-points): 34 s on 16 vCPUs (AMD EPYC).", "r²SCAN single point with independent-particle optics (36 atoms, 50 k-points, 238 bands, k·p interpolation between the k-points): 36 s on 16 vCPUs (AMD EPYC).", "r²SCAN single point with independent-particle optics (36 atoms, 50 k-points, 1 k-point for the optics, 56 empty bands): 18 s on 16 vCPUs (AMD EPYC).", "Together these used 23 vCPU-minutes."]}}